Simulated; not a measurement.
{"formula": "PdPt3Ga4", "space_group": "R3", "property": "orbital make-up of the electronic states", "method": {"name": "r²SCAN, with Löwdin's projections of the states", "program": "our DFT code", "known_error": "In our tests on 61 crystals, our DFT code and VASP agreed within 0.05 eV on a centre and 1 point on a share nine times in ten, but another choice of orbitals often changes a share by 10 to 60% of itself, and typically moves a centre by 0.1 eV, or by 0.3 for an early metal's d and 0.7 for a metal's p."}, "notes": ["Our DFT code projects the states on free atoms' orbitals, made orthogonal by Löwdin's method, and our own script averages over energy, so counts and shares are approximate.", "A shell's centre is the mean energy of the middle 80% of its filled states, over all its element's atoms, and its marks are the means around their 10% and 90% points. Its count includes its share of the bonds, so a formally empty shell has one too.", "Energies are from the Fermi level, and states are counted down to −12 eV, or −17 for Ga 4s and Ga 4p. A shell may have gaps between its marks, so its centre is a mean and needn't be a level. Weight in a distant band can pull a mark far out, and the centre too.", "Densities of states are of both spins, and are converged to about 5%, except beside narrow peaks and in dips. Those at the Fermi level are averaged over about 0.1 eV, so beside a steep edge they take in its tail.", "The rest of the states lies in shells that aren't named, such as most elements' outer s, or in no orbital, as between the atoms. Most metals' empty p shells aren't projected on, so their neighbours' counts and shares take in part of that weight.", "These states are calculated without spin–orbit coupling, which would split Pt 5d."], "values": {"filled_shells": {"Pd 4d": {"electrons_per_atom": 9.3, "centre_eV": -3.49, "lower_mark_eV": -5.6, "upper_mark_eV": -1.8}, "Pt 5d": {"electrons_per_atom": 9.0, "centre_eV": -3.76, "lower_mark_eV": -6.1, "upper_mark_eV": -1.7}, "Ga 4s": {"electrons_per_atom": 1.1, "centre_eV": -7.3, "lower_mark_eV": -10.3, "upper_mark_eV": -1.7}, "Ga 4p": {"electrons_per_atom": 2.1, "centre_eV": -4.52, "lower_mark_eV": -8.9, "upper_mark_eV": -0.8}}, "states_at_the_fermi_level_per_eV_per_atom": 0.21, "mean_states_per_eV_per_atom_in_ranges_from_the_fermi_level": {"−1.5 to 0 eV": 0.39, "−0.3 to 0 eV": 0.32, "0 to 0.3 eV": 0.13, "0 to 1.5 eV": 0.2}, "shares_at_the_fermi_level_percent": {"Ga 4p": 40, "Pt 5d": 32, "Ga 4s": 11, "Pd 4d": 8, "the rest": 8}, "states_at_the_fermi_level_per_eV_per_atom_of_its_element": {"Pd 4d": 0.14, "Pt 5d": 0.18, "Ga 4s": 0.047, "Ga 4p": 0.17}}, "structure": {"cell": {"a": 6.937, "c": 8.548}, "sites": [["Pd", "3a", 0, 0, 0], ["Pt", "9b", 0.0273, 0.7612, 0.4717], ["Ga", "3a", 0, 0, 0.6969], ["Ga", "9b", 0.1031, 0.3937, 0.9067]], "relaxed_in": "r²SCAN", "starting_structure": "a calculated one from the Open Quantum Materials Database"}, "ground_state": {"method": "r²SCAN", "program": "our DFT code", "energy_above_hull_meV_per_atom": 13, "magnetic_order": "none"}, "notes_on_the_results": {"notes": ["Within 1.5 eV of the Fermi level the density of states, per eV and atom and averaged over about 0.1 eV, is highest (0.47) at the lower end of that range. Within 1.5 eV of the Fermi level it is lowest (0.094) at +0.35 eV."]}, "run_times": {"this_property": ["Our DFT code, r²SCAN single point with density of states (8 atoms, 7×7×7 k-mesh, 14×14×14 k-mesh for the density of states): 35 s on 16 vCPUs (AMD EPYC)."]}}